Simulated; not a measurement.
{"formula": "RbVOF4", "space_group": "P2_1/c", "property": "refractive index and optical absorption", "method": {"name": "r²SCAN by independent particles, moved to HSE06's gap, without excitons, local fields, phonons or spin–orbit coupling", "program": "dft", "known_error": "In our tests on 54 crystals with direct gaps over 1.2 eV, it missed the refractive index measured below the gap by 3% on average, while Abbe numbers were about a quarter too high, and absorption near the edge was often only half the measured."}, "notes": ["The onsets share the error of HSE06's gap. In our tests on 35 oxides of early transition metals to which it gave over 4 eV, HSE06's gap was always wider than the measured one, mostly an edge of absorption, by 1.0 eV on average.", "Coordinates of k are in the reciprocal axes of the conventional cell.", "The remaining notes are on the crystal's structure and ground state.", "In a chromate or an alkali metal's vanadate, the gap in r²SCAN can be too wide, as four were by 15 to 23% in our tests."], "structure": {"cell": {"a": 5.761, "b": 13.725, "c": 5.529, "beta": 94.6}, "sites": [["Rb", "4e", 0.2357, 0.1186, 0.0006], ["V", "4e", 0.2881, 0.6446, 0.9971], ["O", "4e", 0.216, 0.5795, 0.2131], ["F", "4e", 0.0282, 0.7136, 0.9162], ["F", "4e", 0.217, 0.5678, 0.7371], ["F", "4e", 0.4048, 0.7472, 0.6667], ["F", "4e", 0.4107, 0.1123, 0.5206]], "relaxed_in": "r²SCAN", "starting_structure": "a guess, made by putting other elements into another crystal's structure, and relaxing or resizing it with learned potentials"}, "values": {"refractive_index_at_long_wavelengths": 1.63, "electronic_permittivity": 2.65, "refractive_index_at_589_nm": 1.65, "refractive_index_at_589_nm_by_polarisation": {"at 23° from a": 1.61, "along b": 1.64, "at 18° from c": 1.7}, "birefringence_at_long_wavelengths": 0.085, "birefringence_at_589_nm": 0.091, "abbe_number": 38, "onset_of_direct_absorption_at_1_per_μm_eV": 5.49, "onset_above_band_gap_eV": 0.06, "onset_of_direct_absorption_at_10_per_μm_eV": 6.27, "direct_absorption_at_589_nm_per_μm": 0, "efficiency_of_an_ideal_solar_cell_0.5_μm_thick_by_direct_absorption_percent": 0.0}, "ground_state": {"method": "r²SCAN", "program": "dft", "energy_above_hull_meV_per_atom": 0, "magnetic_order": "none"}, "notes_on_the_results": {"notes": ["Every transition is moved up by 1.61 eV, which makes the least direct gap 5.44 eV, as in HSE06. That is also its band gap.", "The transition across r²SCAN's least direct gap, at the zone-boundary point k = (0.5, 0, 0), is forbidden or nearly so: its Kane energy 2|p|²/m is under 0.01 eV. The first transition at that point whose mean Kane energy is 1 eV or more lies 1.12 eV higher.", "The polarisations' onsets lie close together: their spread, from where one reaches 1 per μm to where all do, is 0.08 eV.", "Up to 12 eV, the mean ε₂, smoothed by 0.1 eV, has 8 peaks, of which the lowest in energy and the most prominent are 0.34 at 5.6 eV, 5.9 at 6.8 eV, 2.9 at 9.2 eV and 5.8 at 10.0 eV."]}, "run_times": {"this_property": ["HSE06 single point with band energies (28 atoms, 16 k-points, bands at 7 k-points): 47 s on 16 vCPUs (Intel Xeon).", "r²SCAN single point with independent-particle optics (28 atoms, 48 k-points, 24-point k-mesh for the optics, 222 bands, k·p interpolation between the k-points): 42 s on 16 vCPUs (Intel Xeon).", "r²SCAN single point with independent-particle optics (28 atoms, 48 k-points, 1 k-point for the optics, 71 empty bands): 24 s on 16 vCPUs (Intel Xeon).", "Together these used 30 vCPU-minutes."]}}